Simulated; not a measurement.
{"formula": "YAgSnSe3", "space_group": "Cmcm", "property": "electric field gradients and quadrupole couplings", "method": {"name": "r²SCAN", "program": "dft", "known_error": "In our tests on 74 crystals, 83 quadrupole couplings of various elements lay typically 10% from the measured ones, and within 25% four times in five, though small ones can be far off."}, "notes": ["The gradients are for atoms at rest. Vzz is the tensor's principal value of largest size. A site's number counts its element's sites in the structure's order.", "Spin–orbit coupling is left out, which can move the gradients at and beside Sn. In our tests it moved some heavy elements' by next to nothing, and Bi's in Bi₂Se₃ by over half.", "The remaining notes are on the crystal's structure and ground state.", "r²SCAN puts Cu's and Ag's filled d levels too high, so such a compound's gap is typically 0.6 to 1.1 eV too narrow, and can close."], "structure": {"cell": {"a": 4.114, "b": 13.544, "c": 10.736}, "sites": [["Ag", "4c", 0, 0.4705, 0.25], ["Y", "4a", 0, 0, 0], ["Sn", "4c", 0, 0.7569, 0.25], ["Se", "4c", 0, 0.0962, 0.25], ["Se", "8f", 0, 0.3569, 0.0562]], "relaxed_in": "r²SCAN", "starting_structure": "a calculated one from the Open Quantum Materials Database"}, "values": {"sites": {"Ag": {"Vzz_1e21_V_per_m2": 5.17, "asymmetry": 0.77, "Vzz_axis": "along a"}, "Y": {"Vzz_1e21_V_per_m2": 4.1, "asymmetry": 0.07}, "Sn": {"Vzz_1e21_V_per_m2": 6.67, "asymmetry": 0.36}, "Se1": {"Vzz_1e21_V_per_m2": -14.4, "asymmetry": 0.12}, "Se2": {"Vzz_1e21_V_per_m2": 9.66, "asymmetry": 0.08}}}, "ground_state": {"method": "r²SCAN", "program": "dft", "energy_above_hull_meV_per_atom": 91, "magnetic_order": "none"}, "notes_on_the_results": {"notes": ["By Löwdin's projections, Ag's d orbitals hold 9.83 electrons, and dxy + dx²−y² − (dxz + dyz)/2 − dz² is −0.01, with z along the axis of Vzz. These counts move charge from anions to cations, so they compare only between sites with like neighbours, and to about 0.03 electron. A positive imbalance makes Vzz more positive, but uneven p orbitals, which aren't counted, often outweigh it."]}, "run_times": {"this_property": ["r²SCAN single point with electric field gradients (12 atoms, 144 k-points): 21 s on 4 vCPUs (AMD EPYC).", "r²SCAN single point (12 atoms, 144 k-points): 31 s on 4 vCPUs (AMD EPYC).", "Together these used 3.5 vCPU-minutes."]}}